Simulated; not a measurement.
{"property": "how strain changes a hop's barrier", "host": "bcc Ta", "formula": "Ta", "defect": "Zr on a site of Ta paired with a vacancy of Ta", "symbol": "Zr_Ta–v_Ta", "method": "Plane-wave PAW DFT, in a supercell of 128 sites with 4×4×4 k-points, Methfessel–Paxton smearing of 0.2 eV and the defect's own symmetry, at 0 K and without vibrations, dispersion or spin–orbit coupling. The starts are the lowest form and the highest saddle of the lowest path for long-range travel that a search with elastic bands had found in r²SCAN, without strain and with an older build. That path keeps the vacancy within 4.7 Å of the guest. PBEsol relaxed the atoms to 0.005 eV/Å without strain, and to 0.01 at each strain of the series. The saddle, to twice those forces, came from a minimum-mode search on 2×2×2 k-points that tested its curvature and order once but not its ends, and was mostly followed by relaxations across that mode and our own Newton steps along it. r²SCAN and RPBE each moved the atoms again, without strain. Each method has its own lattice and elastic constants, and its cutoff's middle is 390 eV in PBEsol, 450 eV in r²SCAN and 390 eV in RPBE. Each relaxed cell was searched for lower electronic states of that symmetry. A strained one starts from the unstrained structure and magnetic order, so another form may come lower under strain. Dipoles come from the stress less the perfect supercell's, averaged over the defect's own symmetry.", "known_error": "This kind missed its check against measurements. The main methods missed five measured migration volumes, all small and four of them in metals, by 93% of their mean size on average, and one in its sign. PBEsol came within 15% on average of ten activation volumes of diffusion in Cu, Ag, Au and Al, but those are mostly the vacancy's formation. Five interstitials' anisotropies at rest in bcc metals came within 4% on average, though four were measured only as one range. No compound or saddle's anisotropy was checked. The k-mesh suits the barrier and the migration volume, in which its error mostly cancels, but is coarse for each state's own relaxation volume and dipole. ", "definitions": "Strain and stress are positive in tension. The conventional cell's a lies along x and its b in the plane of x and y, and tensors are listed as xx, yy, zz, yz, xz and xy. The elastic dipole is minus the formation energy's slope in the strain, with the atoms' chemical potentials fixed. The relaxation volume is that energy's slope in the pressure, where 1 Å³ is 6.24 meV/GPa. It's the crystal's change of volume at a fixed number of sites. An atom's listed neighbours are only its nearest, and may leave out bonds that are over about a tenth longer. So these volumes and the series leave out the new site that a vacancy's atom may take elsewhere, which its formation volume and enthalpy would include. The barrier is the saddle's energy over the lowest form's, which needn't lie beside it, and leaves out the defect's formation. The migration dipole is the saddle's less the mean over the lowest form's orientations, and a positive migration volume means that pressure raises the barrier. Under biaxial strain the crystal is a film on the named plane with a free face, and under uniaxial stress a bar along the named direction with free sides, both by linear elasticity. Slopes are for the printed orientation under each equivalent plane or direction. The series takes at each sign the one that lowers the energy most, as if the defect could turn, and does so for the form and the saddle separately, so it gives the easiest copy of this hop, which needn't be enough for long-range travel. The barrier's slopes hold only while a strain splits the lowest form's orientations by less than kT.", "notes": [], "host_crystal": {"space_group": "Im-3m", "a_b_c_Å": {"PBEsol": [3.281, 3.281, 3.281], "r²SCAN": [3.304, 3.304, 3.304], "RPBE": [3.339, 3.339, 3.339]}, "volume_per_atom_Å3": {"PBEsol": 17.65, "r²SCAN": 18.04, "RPBE": 18.61}, "bulk_modulus_GPa": {"PBEsol": 206, "r²SCAN": 201, "RPBE": 186}, "elastic_constants_in_PBEsol_GPa": {"C11": 286, "C12": 166, "C44": 77}}, "lowest_form": {"structure_in_PBEsol": {"point_group_within_0.04_Å": "3m", "in_words": "One Zr has 3 Ta at 2.83 Å and 6 Ta at 3.03 to 3.04 Å, and lies 0.50 Å from a site of Ta, which in the perfect crystal has 8 neighbours at a mean 2.84 Å. A site of Ta, which in the perfect crystal has 8 neighbours at a mean 2.84 Å, is empty, with 1 Zr at 2.34 Å and 7 Ta at 2.66 to 2.80 Å from its middle.", "nearest_atoms_Å": ["Zr -0.68 -0.68 0.68", "Ta 2.21 2.21 -2.21", "Ta 2.21 -0.88 -2.21", "Ta 2.21 2.21 0.88", "Ta -0.88 2.21 -2.21", "Ta 2.33 -0.92 0.92", "Ta -0.92 2.33 0.92", "Ta -0.92 -0.92 -2.33", "Ta -2.73 0.70 -0.70", "Ta 0.70 0.70 2.73", "Ta 0.70 -2.73 -0.70", "Ta -2.59 -2.59 -0.70", "Ta 0.70 -2.59 2.59", "Ta -2.59 0.70 2.59"]}, "Bader_charges_and_volumes_in_PBEsol": "Zr +0.77 e and 16.8 Å³", "elastic_dipole_eV": {"PBEsol": [-5.6, -5.6, -5.6, 1.9, 1.9, -1.9], "r²SCAN": [-5.5, -5.5, -5.5, 1.8, 1.8, -1.8], "RPBE": [-5.0, -5.0, -5.0, 1.7, 1.7, -1.7]}, "relaxation_volume_Å3": {"PBEsol": -4.4, "r²SCAN": -4.4, "RPBE": -4.3}}, "saddle": {"structure_in_PBEsol": {"point_group_within_0.04_Å": "m", "in_words": "One Zr has 10 Ta at 2.85 to 3.15 Å, and lies 0.30 Å from a site of Ta, which in the perfect crystal has 8 neighbours at a mean 2.84 Å. One Ta lies between the sites, with 6 Ta at 2.74 to 2.83 Å. A site of Ta, which in the perfect crystal has 8 neighbours at a mean 2.84 Å, is empty, with 1 Zr at 2.55 Å and 6 Ta at 2.69 to 2.90 Å from its middle. A site of Ta, which in the perfect crystal has 8 neighbours at a mean 2.84 Å, is empty, with 7 Ta at 2.68 to 2.87 Å from its middle.", "nearest_atoms_Å": ["Zr -1.71 -0.51 1.71", "Ta 0.53 0.23 -0.53", "Ta 2.96 -2.23 0.13", "Ta 2.96 0.87 -2.96", "Ta -0.13 -2.23 -2.96", "Ta 1.33 2.49 1.79", "Ta -1.79 2.49 -1.33", "Ta 2.98 -2.25 -2.98", "Ta 1.42 2.67 -1.42", "Ta -1.83 2.58 1.83", "Ta 1.43 -0.69 1.94", "Ta -1.94 -0.69 -1.43", "Ta 3.13 0.94 0.21", "Ta -0.21 0.94 -3.13", "Ta -0.18 -2.41 0.18", "Ta -3.62 0.97 0.19", "Ta -0.19 0.97 3.62", "Ta -3.51 0.98 3.51", "Ta -3.51 -2.35 0.23", "Ta -0.23 -2.35 3.51"]}, "Bader_charges_and_volumes_in_PBEsol": "Zr +0.83 e and 15.9 Å³; Ta -0.05 e and 20.7 Å³", "elastic_dipole_eV": {"PBEsol": [-4.5, -5.7, -4.5, -0.9, 1.8, 0.9], "r²SCAN": [-4.3, -5.8, -4.3, -0.4, 1.2, 0.4], "RPBE": [-3.8, -5.0, -3.8, -0.5, 1.4, 0.5]}, "relaxation_volume_Å3": {"PBEsol": -3.8, "r²SCAN": -3.8, "RPBE": -3.6}}, "hop": {"largest_moves_between_its_ends": "Ta by (-1.4, 1.5, 1.4) Å", "barrier_eV": {"PBEsol": 0.81, "r²SCAN": 0.88, "RPBE": 0.77}, "migration_dipole_eV": {"PBEsol": [1.2, -0.1, 1.2, -0.9, 1.8, 0.9], "r²SCAN": [1.2, -0.3, 1.2, -0.4, 1.2, 0.4], "RPBE": [1.2, 0.0, 1.2, -0.5, 1.4, 0.5]}, "migration_volume_Å3": {"PBEsol": 0.6, "r²SCAN": 0.6, "RPBE": 0.7}, "slopes_of_the_barrier": {"meV_per_%_of_biaxial_strain": {"(1 1 0), (0 1 -1)": {"PBEsol": 7, "r²SCAN": -5, "RPBE": -1}, "(1 -1 0), (0 1 1)": {"PBEsol": -29, "r²SCAN": -19, "RPBE": -22}, "(1 0 -1)": {"PBEsol": -35, "r²SCAN": -20, "RPBE": -29}, "(1 0 1)": {"PBEsol": 38, "r²SCAN": 27, "RPBE": 29}}, "meV_per_%_of_strain_under_uniaxial_stress": {"[1 0 0], [0 0 1]": {"PBEsol": -8, "r²SCAN": -9, "RPBE": -7}, "[0 1 0]": {"PBEsol": 9, "r²SCAN": 12, "RPBE": 9}}}, "classical_rates_with_an_assumed_prefactor_of_1e13_per_s": {"at_400_°C": {"log10_of_hops_per_s": {"PBEsol": 6.9, "r²SCAN": 6.4, "RPBE": 7.2}, "factor_at_1_GPa_of_pressure": {"PBEsol": 0.94, "r²SCAN": 0.94, "RPBE": 0.93}, "range_of_the_methods_in_decades": 0.8}}}, "agreement_of_the_methods": "Each of the defect's volumes and slopes has 3 methods. Of the 8 that aren't close to zero, they agree on every sign, and their range is a median 22% of the largest size.", "series_in_PBEsol": {"hydrostatic_pressure": {"volume_change_%": [-1.5, 0.0, 1.5], "pressure_GPa": [3.18, 0.0, -3.0], "lowest_form": {"mean_distance_from_Zr_to_its_9_nearest_Ta_Å": [2.946, 2.965, 2.984], "mean_distance_from_an_empty_site_of_Ta_to_its_neighbours_Å": [2.658, 2.677, 2.697]}, "saddle": {"mean_distance_from_Zr_to_its_10_nearest_Ta_Å": [2.982, 3.0, 3.018], "mean_distance_from_an_empty_site_of_Ta_to_its_neighbours_less_any_that_has_left_its_site_Å": [2.75, 2.766, 2.784]}, "barrier_eV": [0.822, 0.811, 0.8]}, "biaxial_strain_on_(1 1 0)_unless_another_is_named": {"strain_%": [-2.0, -1.0, 0.0, 1.0, 2.0], "stress_GPa": [-6.45, -3.11, 0.0, 2.81, 5.25], "volume_change_per_unit_strain": 0.96, "lowest_form": {"plane": ["(1 -1 0)", "(1 -1 0)", null, "(1 1 0)", "(1 1 0)"], "mean_distance_from_Zr_to_its_9_nearest_Ta_Å": [2.951, 2.958, 2.965, 2.982, 2.999], "mean_distance_from_an_empty_site_of_Ta_to_its_neighbours_Å": [2.649, 2.663, 2.677, 2.689, 2.7]}, "saddle": {"plane": ["(1 0 1)", "(1 0 1)", null, "(1 0 -1)", "(1 0 -1)"], "mean_distance_from_Zr_to_its_10_nearest_Ta_Å": [2.982, 2.991, 3.0, 3.014, 3.029], "mean_distance_from_an_empty_site_of_Ta_to_its_neighbours_less_any_that_has_left_its_site_Å": [2.755, 2.761, 2.766, 2.785, 2.803]}, "barrier_eV": [0.805, 0.809, 0.811, 0.805, 0.785]}, "uniaxial_stress_along_[1 0 0]_unless_another_is_named": {"strain_%": [-1.0, 0.0, 1.0], "stress_GPa": [-1.66, 0.0, 1.61], "volume_change_per_unit_strain": 0.26, "lowest_form": {"mean_distance_from_Zr_to_its_9_nearest_Ta_Å": [2.961, 2.965, 2.968], "mean_distance_from_an_empty_site_of_Ta_to_its_neighbours_Å": [2.674, 2.677, 2.681]}, "saddle": {"direction": ["[0 1 0]", null, "[1 0 0]"], "mean_distance_from_Zr_to_its_10_nearest_Ta_Å": [2.997, 3.0, 3.003], "mean_distance_from_an_empty_site_of_Ta_to_its_neighbours_less_any_that_has_left_its_site_Å": [2.763, 2.766, 2.769]}, "barrier_eV": [0.798, 0.811, 0.8]}}, "run_times": ["PBEsol relaxation and search for lower states of the perfect supercell, in the DFT code (128 atoms): 106 s on 32 vCPUs (AMD EPYC).", "PBEsol relaxation and search for lower states, in the DFT code (127 atoms): 1,931 s on 32 vCPUs (Intel Xeon).", "PBEsol relaxations and searches for lower states under strain of the perfect supercell, in the DFT code, 7 runs (128 atoms): 295 to 2,877 s each on 32 vCPUs (AMD EPYC, Intel Xeon).", "PBEsol relaxations and searches for lower states under strain, in the DFT code, 3 runs (127 atoms): 2,838 to 9,799 s each on 32 vCPUs (AMD EPYC, Intel Xeon).", "PBEsol relaxations and searches for lower states under strain, in the DFT code, in which at least one calculation stopped for want of memory, 2 runs (127 atoms): 610 to 770 s each on 32 vCPUs (AMD EPYC).", "PBEsol saddle search, in the DFT code (127 atoms): 3,165 s on 32 vCPUs (AMD EPYC).", "PBEsol saddle search and search for lower states, in the DFT code, in which at least one calculation stopped for want of memory (127 atoms): 1,077 s on 32 vCPUs (Intel Xeon).", "PBEsol saddle search and search for lower states, in the DFT code (127 atoms): 2,199 s on 32 vCPUs (Intel Xeon).", "PBEsol saddle searches and searches for lower states under strain, in the DFT code, in which at least one calculation stopped for want of memory, 3 runs (127 atoms): 657 to 843 s each on 32 vCPUs (AMD EPYC).", "PBEsol saddle searches and searches for lower states under strain, in the DFT code, 3 runs (127 atoms): 3,208 to 17,842 s each on 32 vCPUs (AMD EPYC, Intel Xeon).", "r²SCAN relaxation and search for lower states of the perfect supercell, in the DFT code (128 atoms): 153 s on 32 vCPUs (AMD EPYC).", "r²SCAN relaxation and search for lower states, in the DFT code (127 atoms): 2,343 s on 32 vCPUs (AMD EPYC 9755).", "r²SCAN saddle search and search for lower states, in the DFT code, in which at least one calculation stopped for want of memory (127 atoms): 2,211 s on 32 vCPUs (AMD EPYC 9755).", "r²SCAN saddle search and search for lower states, in the DFT code (127 atoms): 2,704 s on 32 vCPUs (AMD EPYC).", "RPBE relaxation and search for lower states of the perfect supercell, in the DFT code (128 atoms): 99 s on 32 vCPUs (AMD EPYC).", "RPBE relaxation and search for lower states, in the DFT code (127 atoms): 1,418 s on 32 vCPUs (AMD EPYC 9755).", "RPBE saddle search and search for lower states, in the DFT code, in which at least one calculation stopped for want of memory (127 atoms): 1,196 s on 32 vCPUs (AMD EPYC 9755).", "RPBE saddle search and search for lower states, in the DFT code (127 atoms): 2,750 s on 32 vCPUs (AMD EPYC)."]}